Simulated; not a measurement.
{"material": "amorphous SiO₂/largely crystalline HfO₂ with an oxide layer of 75% P and 25% Ge", "family": "dipole layers between amorphous silica and largely crystalline hafnia", "design": {"dopant": "P", "codopant": "Ge", "share": 25}, "added_cations_1e14_per_cm2": {"Ge": 1.81, "P": 5.44}, "method": "Learned potentials made this structure. NEP89 quenched the two films, and PET-MAD relaxed them, and then, with every mass set to 25 u, melted the middle of the stack at 5000 K, held it at 3200 K for 4.5 ps, cooled it to 1400 K in 9 ps and then to 100 K, and relaxed it. r²SCAN at 500 eV (PAW, Γ point, dipole correction) then relaxed it for up to 12 steps, towards 0.12 eV/Å. Atoms tagged 0 stayed where the potentials put them, and those tagged 2 moved as one body. The undoped stacks' and crystalline oxides' values were calculated beforehand in the DFT code, with the same PAW files. A threshold shift is the vacuum step of a blank, which is the same stack with a layer of HfO₂, less this stack's. In trials with P alone, no chain of bonds joined the silica to the hafnia in 3 of 16 cells. The shift of such a cell is that of two separate faces with the oxide between them, and not of a bonded gate stack.", "check_against_measurements": "This method missed its check: for six elements, differences between mean shifts were 0.32 V off, where 0.25 was allowed and predicting no change gives 0.44. That supports a large change's direction, and not its size. The other quantities are unchecked. No measured shift was compared for Ge. No measured shift was compared for P.", "limits": "There is no silicon channel, gate metal or fixed charge, and the layer was put at the interface by hand. The potentials have no explicit long-range electrostatics. PET-MAD's energies favour large dipoles more than r²SCAN's do, so it probably exaggerates differences between layers. The slab's free faces can set its gap. The melt's height is fixed by an assumed volume for each oxide, which the added thickness mostly repeats.", "note": "This is one small glass. Its step scatters from glass to glass by 0.6 to 1.2 V, depending on the layer, so only the mean of many is a prediction. A state's shares are as the DFT code divides it among the atoms, and another division would give other shares.", "zero_of_the_shifts": "The blank only adds HfO₂ to HfO₂, which should shift nothing, yet its vacuum step lies 0.26 ± 0.05 V from that of the stack with no layer, for an unknown cause. So the zero of these shifts is unsure by about that much, and those from the blank were mostly more negative than the measured ones. This layer's mean shift is negative from the blank and positive from the stack with no layer, so the calculation doesn't show which way it moves a threshold.", "threshold_shift_of_all_cells_V": {"mean": -0.185, "standard_error": 0.107, "cells": 119, "mean_from_the_stack_with_no_layer": 0.08}, "left_out_of_the_mean_because": "the gap was under 0.2 eV", "r2SCAN": {"vacuum_step_hafnia_less_silica_eV": -1.328, "slab_gap_eV": 0.003, "highest_filled_state_shares": {"O": 0.91, "Si": 0.0, "Hf": 0.03, "P": 0.01, "Ge": 0.05}, "lowest_empty_state_shares": {"O": 0.96, "Si": 0.0, "Hf": 0.04, "P": 0.0, "Ge": 0.0}, "threshold_shift_V": -0.348, "largest_force_left_eV_per_angstrom": 0.075, "dopants": {"Ge": {"effective_coordination_number": 3.47, "oxygen_bond_angstrom": 1.81, "share_of_its_oxygens_on_Si": 0.0, "share_of_its_oxygens_on_Hf": 0.0}, "P": {"effective_coordination_number": 3.9, "oxygen_bond_angstrom": 1.538, "share_of_its_oxygens_on_Si": 0.0, "share_of_its_oxygens_on_Hf": 0.64}}, "Si_O_Si_bridges": 48, "oxygens_on_one_Si": 0, "O_O_bonds": 0}, "structure_from_the_learned_potentials": {"cell_angstrom": [10.5, 10.5, 30.0], "elements": "O O O O Si O O Si Si Si O O Si O O O O Si Si O O O O O Si Si O Si O O O O O Si Si Si O Si Si Si Si O O O O O O Si O O O O O O O O O O Si Si Si O O Si O O Si O O O Si O O O Hf O O Hf O O O Hf O O Hf O Hf Hf O O O O Hf Hf Hf O O O Hf Hf O O O O O O O Hf Hf Hf Hf O O Hf Hf O O O O Hf O O Hf Hf O Hf O Hf O O O Hf O O O O O O Hf O O O O O O O P O O O O P O O O O P P P P O O O Ge O O Ge O O O O", "tags": "010010111110011101101110100110101000000001110010011010100001000001101110212112121222212221121112211222222211111112221111121121121212121222221211111111111111111111111111111", "positions_angstrom": [[6.782, 2.084, 7.361], [9.491, 8.484, 10.39], [2.41, 1.189, 8.159], [6.141, 0.869, 5.122], [1.295, 6.599, 11.775], [6.708, 7.78, 6.39], [5.458, 7.383, 12.148], [10.488, 0.912, 11.316], [10.4, 5.341, 9.635], [6.61, 8.449, 11.704], [2.536, 3.125, 11.81], [4.824, 8.987, 5.243], [7.979, 6.825, 6.808], [5.016, 2.095, 11.793], [4.584, 6.134, 9.873], [0.938, 6.47, 10.193], [10.348, 5.186, 8.044], [2.525, 0.302, 9.545], [8.458, 7.431, 9.714], [9.706, 1.882, 7.764], [1.422, 0.747, 10.611], [8.048, 8.434, 12.531], [8.918, 5.907, 10.108], [5.014, 4.557, 7.559], [5.298, 0.734, 10.966], [10.426, 5.354, 6.428], [1.465, 5.712, 5.976], [1.01, 3.632, 11.775], [2.214, 9.276, 9.127], [2.702, 5.34, 8.254], [0.374, 3.934, 10.272], [10.083, 3.88, 5.872], [0.086, 2.302, 12.12], [9.359, 0.531, 8.598], [7.016, 2.098, 5.749], [4.957, 0.007, 5.85], [5.346, 5.989, 5.3], [6.513, 0.741, 8.219], [1.21, 9.049, 7.882], [5.143, 7.518, 5.91], [9.977, 2.309, 6.218], [6.993, 7.905, 10.209], [10.088, 10.199, 12.314], [0.959, 5.142, 12.414], [9.336, 6.486, 5.933], [7.905, 10.429, 8.237], [3.917, 0.25, 10.306], [2.366, 6.455, 7.127], [0.948, 1.643, 5.883], [5.997, 9.97, 11.731], [6.224, 1.161, 9.722], [7.331, 5.355, 6.997], [0.294, 7.682, 12.489], [8.602, 1.874, 5.409], [4.101, 3.589, 9.823], [1.222, 7.476, 7.672], [6.362, 3.542, 5.348], [3.753, 7.246, 6.773], [2.174, 0.802, 6.563], [4.386, 6.332, 11.505], [5.979, 4.816, 6.278], [10.334, 9.829, 8.157], [5.356, 10.391, 7.448], [4.13, 4.898, 8.875], [1.809, 9.721, 6.534], [2.892, 6.904, 11.879], [4.09, 3.394, 11.47], [3.577, 0.885, 5.742], [9.374, 0.942, 10.147], [4.575, 4.818, 12.1], [9.599, 8.685, 12.004], [8.545, 7.534, 8.128], [7.581, 5.645, 23.052], [7.95, 0.852, 16.828], [2.329, 6.764, 23.348], [0.707, 3.424, 14.176], [0.24, 5.164, 19.573], [9.331, 1.513, 23.35], [4.175, 8.399, 18.807], [7.579, 8.172, 22.86], [5.873, 4.307, 21.082], [4.079, 4.181, 24.448], [4.071, 2.924, 22.865], [5.83, 8.137, 24.811], [2.329, 1.516, 23.35], [7.878, 8.197, 19.413], [5.832, 6.763, 23.343], [4.079, 9.43, 24.446], [2.332, 5.33, 24.878], [2.221, 4.27, 20.777], [0.274, 10.136, 19.307], [0.576, 8.171, 22.862], [7.642, 9.382, 20.982], [2.058, 5.94, 19.518], [4.258, 9.369, 17.052], [5.833, 5.329, 24.872], [0.578, 2.922, 22.867], [7.654, 0.456, 19.706], [7.507, 9.652, 17.9], [5.831, 1.513, 23.348], [9.33, 2.886, 24.82], [2.327, 8.138, 24.818], [5.83, 0.077, 24.875], [2.331, 0.079, 24.876], [4.079, 0.398, 23.056], [7.579, 2.921, 22.864], [4.236, 5.187, 19.588], [8.815, 6.068, 19.573], [7.473, 2.44, 20.585], [0.199, 3.414, 20.69], [4.067, 8.583, 20.745], [9.484, 9.66, 21.542], [9.114, 8.874, 17.128], [0.58, 9.426, 24.447], [7.58, 9.426, 24.445], [9.331, 0.076, 24.876], [6.347, 2.731, 18.783], [2.362, 7.1, 21.132], [5.472, 6.812, 21.107], [1.945, 0.774, 19.418], [9.51, 6.957, 21.227], [7.581, 0.396, 23.058], [3.968, 3.182, 20.826], [0.477, 9.17, 17.516], [9.329, 8.134, 24.814], [0.492, 8.65, 20.793], [8.657, 4.16, 20.331], [7.582, 4.179, 24.445], [5.691, 1.833, 21.299], [9.329, 5.328, 24.874], [5.651, 9.576, 21.178], [0.581, 4.178, 24.451], [2.544, 1.733, 21.213], [5.829, 2.889, 24.816], [2.608, 2.775, 16.214], [0.581, 0.395, 23.057], [0.582, 5.643, 23.058], [2.329, 2.888, 24.822], [9.332, 6.762, 23.345], [4.071, 8.173, 22.862], [9.334, 1.923, 21.288], [4.079, 5.647, 23.057], [10.476, 0.678, 16.622], [0.704, 7.625, 19.002], [3.88, 2.162, 18.965], [0.78, 2.344, 19.213], [9.511, 4.384, 16.717], [3.613, 7.759, 15.911], [3.921, 0.606, 15.711], [2.41, 5.666, 15.147], [0.555, 4.521, 16.749], [5.217, 1.958, 18.158], [4.23, 2.788, 14.317], [5.009, 2.597, 16.739], [2.652, 6.1, 17.567], [6.747, 5.763, 19.232], [3.939, 2.118, 15.589], [2.453, 6.822, 16.235], [9.229, 1.473, 16.332], [5.616, 5.551, 20.198], [9.082, 1.855, 14.853], [6.134, 8.89, 16.778], [8.948, 4.586, 15.323], [9.281, 3.439, 13.863], [8.902, 5.385, 17.632], [2.388, 10.179, 17.75], [1.673, 4.054, 15.438], [9.248, 2.888, 17.161], [5.417, 0.461, 18.055], [1.177, 7.664, 16.217], [2.344, 9.681, 20.751]]}, "structure_after_r2SCAN": {"cell_angstrom": [10.5, 10.5, 30.0], "elements": "O O O O Si O O Si Si Si O O Si O O O O Si Si O O O O O Si Si O Si O O O O O Si Si Si O Si Si Si Si O O O O O O Si O O O O O O O O O O Si Si Si O O Si O O Si O O O Si O O O Hf O O Hf O O O Hf O O Hf O Hf Hf O O O O Hf Hf Hf O O O Hf Hf O O O O O O O Hf Hf Hf Hf O O Hf Hf O O O O Hf O O Hf Hf O Hf O Hf O O O Hf O O O O O O Hf O O O O O O O P O O O O P O O O O P P P P O O O Ge O O Ge O O O O", "tags": "010010111110011101101110100110101000000001110010011010100001000001101110212112121222212221121112211222222211111112221111121121121212121222221211111111111111111111111111111", "positions_angstrom": [[6.782, 2.084, 7.361], [9.483, 8.432, 10.408], [2.41, 1.189, 8.159], [6.141, 0.869, 5.122], [1.22, 6.465, 11.872], [6.708, 7.78, 6.39], [5.409, 7.351, 12.156], [10.46, 0.903, 11.36], [10.342, 5.29, 9.636], [6.568, 8.415, 11.698], [2.483, 3.136, 11.778], [4.824, 8.987, 5.243], [7.979, 6.825, 6.808], [4.954, 2.068, 11.831], [4.542, 6.113, 9.912], [0.908, 6.342, 10.281], [10.348, 5.186, 8.044], [2.487, 0.316, 9.555], [8.435, 7.405, 9.711], [9.706, 1.882, 7.764], [1.389, 0.789, 10.63], [8.008, 8.402, 12.534], [8.868, 5.87, 10.098], [5.014, 4.557, 7.559], [5.266, 0.717, 10.966], [10.426, 5.354, 6.428], [1.465, 5.712, 5.976], [0.93, 3.572, 11.741], [2.186, 9.287, 9.147], [2.702, 5.34, 8.254], [0.264, 3.856, 10.271], [10.083, 3.88, 5.872], [0.048, 2.278, 12.252], [9.359, 0.531, 8.598], [7.016, 2.098, 5.749], [4.957, 0.007, 5.85], [5.346, 5.989, 5.3], [6.513, 0.741, 8.219], [1.21, 9.049, 7.882], [5.143, 7.518, 5.91], [9.977, 2.309, 6.218], [6.969, 7.872, 10.211], [10.082, 10.147, 12.322], [0.829, 5.002, 12.532], [9.336, 6.486, 5.933], [7.905, 10.429, 8.237], [3.877, 0.263, 10.318], [2.366, 6.455, 7.127], [0.948, 1.643, 5.883], [5.959, 9.938, 11.715], [6.193, 1.157, 9.727], [7.331, 5.355, 6.997], [0.225, 7.586, 12.542], [8.602, 1.874, 5.409], [4.084, 3.565, 9.798], [1.222, 7.476, 7.672], [6.362, 3.542, 5.348], [3.753, 7.246, 6.773], [2.174, 0.802, 6.563], [4.34, 6.275, 11.542], [5.979, 4.816, 6.278], [10.334, 9.829, 8.157], [5.356, 10.391, 7.448], [4.13, 4.898, 8.875], [1.809, 9.721, 6.534], [2.825, 6.751, 11.978], [4.048, 3.366, 11.427], [3.577, 0.885, 5.742], [9.369, 0.941, 10.166], [4.567, 4.753, 12.113], [9.571, 8.63, 12.019], [8.545, 7.534, 8.128], [7.058, 5.484, 24.109], [7.532, 0.601, 17.72], [1.806, 6.603, 24.406], [0.499, 3.29, 14.976], [-0.218, 4.972, 20.585], [8.808, 1.352, 24.407], [3.604, 8.099, 19.89], [7.056, 8.01, 23.917], [5.413, 4.128, 22.131], [3.556, 4.02, 25.506], [3.548, 2.763, 23.923], [5.307, 7.976, 25.869], [1.806, 1.354, 24.407], [7.392, 8.017, 20.437], [5.308, 6.602, 24.401], [3.556, 9.269, 25.504], [1.809, 5.169, 25.936], [1.732, 4.104, 21.823], [-0.193, 9.911, 20.347], [0.053, 8.01, 23.92], [7.118, 9.107, 22.05], [1.606, 5.759, 20.555], [3.818, 9.106, 18.155], [5.31, 5.168, 25.929], [0.055, 2.76, 23.925], [7.181, 0.266, 20.824], [7.09, 9.456, 18.922], [5.308, 1.352, 24.406], [8.807, 2.725, 25.877], [1.804, 7.976, 25.875], [5.307, -0.084, 25.932], [1.808, -0.082, 25.933], [3.556, 0.237, 24.114], [7.056, 2.76, 23.922], [3.773, 5.026, 20.657], [8.376, 5.864, 20.539], [6.964, 2.333, 21.673], [-0.26, 3.239, 21.74], [3.544, 8.395, 21.825], [8.991, 9.522, 22.528], [8.685, 8.634, 18.165], [0.056, 9.265, 25.504], [7.057, 9.264, 25.502], [8.808, -0.085, 25.934], [5.89, 2.522, 19.84], [1.828, 6.936, 22.186], [5.007, 6.639, 22.166], [1.46, 0.593, 20.48], [8.979, 6.812, 22.226], [7.058, 0.235, 24.115], [3.47, 3.013, 21.888], [0.045, 8.929, 18.542], [8.806, 7.973, 25.872], [0.031, 8.433, 21.83], [8.194, 4.005, 21.374], [7.058, 4.018, 25.502], [5.176, 1.661, 22.339], [8.806, 5.167, 25.931], [5.146, 9.431, 22.147], [0.058, 4.017, 25.509], [2.02, 1.586, 22.25], [5.306, 2.728, 25.874], [2.26, 2.526, 17.088], [0.058, 0.234, 24.114], [0.059, 5.482, 24.116], [1.806, 2.727, 25.879], [8.809, 6.601, 24.402], [3.548, 8.012, 23.92], [8.82, 1.755, 22.33], [3.556, 5.486, 24.114], [10.074, 0.456, 17.726], [0.252, 7.418, 20.033], [3.418, 1.961, 20.014], [0.26, 2.136, 20.265], [9.117, 4.127, 17.624], [3.206, 7.51, 17.01], [3.484, 0.293, 16.811], [2.026, 5.46, 16.15], [0.166, 4.174, 17.686], [4.762, 1.728, 19.23], [4.031, 2.313, 15.287], [4.598, 2.304, 17.779], [2.168, 5.807, 18.588], [6.29, 5.589, 20.286], [3.602, 1.791, 16.585], [2.032, 6.579, 17.278], [8.845, 1.23, 17.322], [5.159, 5.38, 21.255], [8.91, 1.565, 15.816], [5.697, 8.616, 17.914], [8.655, 4.296, 16.175], [9.188, 3.101, 14.798], [8.503, 5.128, 18.543], [1.951, 9.949, 18.837], [1.334, 3.839, 16.377], [8.764, 2.657, 18.095], [4.979, 0.225, 19.169], [0.76, 7.429, 17.251], [1.856, 9.517, 21.819]]}, "run_times": ["melt and quench of 2 cells with the learned potential PET-MAD, 64 runs (171 atoms): 2,592 to 8,457 s each on 4 vCPUs (AMD EPYC, Intel Xeon).", "r²SCAN relaxation, 127 runs (171 atoms): 116 to 1,870 s each on 16 vCPUs (AMD EPYC, Intel Xeon).", "HSE06 single point, 4 runs (171 atoms): 499 to 594 s each on 16 vCPUs (AMD EPYC)."]}